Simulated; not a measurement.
{"formula": "CsRb2Pb2F7", "space_group": "C2/m", "property": "refractive index and optical absorption", "method": {"name": "r²SCAN with spin–orbit coupling, by independent particles, with the shift that would give HSE06's gap without the coupling, and without excitons, local fields or phonons", "program": "dft", "known_error": "In our tests it missed 15 measured gaps of compounds of Tl, Pb or Bi by 0.4 eV on average, mostly too low, and eight refractive indices were 4% too high."}, "notes": ["Each transition is smeared by 0.1 eV, which limits how well an onset is placed.", "In our tests on five halides of Tl or Pb, HSE06's gap with the coupling was 0.4 to 1.0 eV narrower than the measured one.", "The remaining notes are on the crystal's structure and ground state.", "Without spin–orbit coupling, the gap in r²SCAN of a halide of Tl or Pb is typically about 10% too narrow.", "With spin–orbit coupling a gap in r²SCAN is usually too narrow, so it needn't be nearer the real one than the gap without."], "values": {"refractive_index_at_long_wavelengths": 1.63, "electronic_permittivity": 2.66, "refractive_index_at_589_nm": 1.67, "birefringence_at_long_wavelengths": 0.006, "birefringence_at_589_nm": 0.006, "abbe_number": 24, "onset_of_direct_absorption_at_1_per_μm_eV": 3.85, "onset_above_band_gap_eV": 0.02, "onset_of_direct_absorption_at_10_per_μm_eV": 4.96, "direct_absorption_at_589_nm_per_μm": 0, "efficiency_of_an_ideal_solar_cell_0.5_μm_thick_by_direct_absorption_percent": 0.2}, "structure": {"cell": {"a": 6.64, "b": 6.993, "c": 12.187, "beta": 104.79}, "sites": [["Cs", "2a", 0, 0, 0], ["Rb", "4i", 0.1518, 0, 0.3694], ["Pb", "4i", 0.4172, 0, 0.7935], ["F", "2b", 0, 0.5, 0], ["F", "4i", 0.2577, 0, 0.5959], ["F", "8j", 0.1555, 0.2153, 0.8002]], "relaxed_in": "r²SCAN", "starting_structure": "a calculated one from the Alexandria database"}, "ground_state": {"method": "r²SCAN", "program": "dft", "energy_above_hull_meV_per_atom": 36, "magnetic_order": "none"}, "notes_on_the_results": {"notes": ["Every transition is moved up by 0.67 eV, which without the coupling would make the least direct gap 4.73 eV, as in HSE06. The coupling narrows r²SCAN's least direct gap by 0.88 eV, to 3.17 eV, which the shift makes 3.85 eV. It narrows r²SCAN's band gap by 0.73 eV, and the same change turns the 4.56 eV in HSE06 into 3.83 eV.", "All polarisations reach 1 per μm together, at 3.85 eV.", "Up to 11 eV, the mean ε₂, smoothed by 0.1 eV, has peaks of 2.4 at 6.0 eV and 1.6 at 7.7 eV.", "Without the coupling, by the same functional and shift, absorption would reach 1 per μm at 4.73 eV, which is 0.17 eV above its band gap of 4.56 eV; the spread between polarisations would be 0.34 eV; the index at 589 nm would be 1.64; the Abbe number would be 30.3; a film's efficiency would be 0.0%."]}, "run_times": {"this_property": ["r²SCAN single point (12 atoms, 48 k-points): 11 s on 4 vCPUs (Intel Xeon).", "HSE06 single point with band energies (12 atoms, 30 k-points, bands at 5 k-points): 15 s on 16 vCPUs (Intel Xeon).", "r²SCAN+SOC single point with band energies (12 atoms, 48 k-points, with a search for the band edges over many further k-points): 18 s on 16 vCPUs (Intel Xeon).", "r²SCAN+SOC single point with independent-particle optics (12 atoms, 48 k-points, 1,296-point k-mesh for the optics, 208 bands): 8.1 min on 16 vCPUs (Intel Xeon).", "r²SCAN single point with independent-particle optics (12 atoms, 48 k-points, 1,296-point k-mesh for the optics, 104 bands): 73 s on 16 vCPUs (Intel Xeon).", "r²SCAN single point with independent-particle optics (12 atoms, 75 k-points, 104 bands, k·p interpolation between the k-points): 55 s on 4 vCPUs (Intel Xeon).", "Together these used 2.7 vCPU-hours."]}}